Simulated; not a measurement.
{"formula": "LiTlO2", "space_group": "I4_1/amd", "property": "large polarons", "method": {"name": "r²SCAN, by Fröhlich's model and Feynman's solution of it, from the band masses, the Born charges and the vibrations at Γ", "program": "dft", "known_error": "In our tests on six simple semiconductors and halides, the electrons' coupling lay within 20% of the value that follows from measurements in five (listed by Devreese, arXiv:cond-mat/0004497) and was half of it in CuCl (whose measured phonon we took from memory), and holes, edges of d or f bands and compounds of Pb, Bi or Po weren't tested."}, "notes": ["Spin–orbit coupling is left out. Where an edge is made of the levels of Tl, other than s levels, it can change that carrier's mass severalfold, and the other values change with the mass.", "Masses are in electron masses, at the polar phonons' energy from each band edge, and α is the Fröhlich coupling. The model leaves out short-range forces, which can trap a carrier whatever its α.", "Here k is in the reciprocal vectors of the cell that is given.", "The remaining notes are on the crystal's structure and ground state.", "A real form can lie above another if it is made at high pressure or temperature. DFT can also misrank two forms, as r²SCAN puts rutile above anatase, and hcp Co above bcc."], "caution": "Some of these results are doubtful; see the notes after them.", "structure": {"origin_choice": 2, "cell": {"a": 4.566, "c": 9.166}, "sites": [["Li", "4a", 0, 0.75, 0.125], ["Tl", "4b", 0, 0.25, 0.375], ["O", "8e", 0, 0.25, 0.1301]], "relaxed_in": "r²SCAN", "starting_structure": "a calculated one from the Materials Project"}, "values": {"electron_frohlich_coupling": 1.68, "electron_polaron_binding_meV": 76, "electron_polaron_mass_m_e": 0.46, "hole_frohlich_coupling": 3.59, "hole_polaron_binding_meV": 171, "hole_polaron_mass_m_e": 3.6, "mean_longitudinal_polar_phonon_meV": 44}, "ground_state": {"method": "r²SCAN", "program": "dft", "energy_above_hull_meV_per_atom": 41, "magnetic_order": "none"}, "notes_on_the_results": {"notes": ["ε∞ is 5.93 and ε₀ is too large to be sure of, and 1/ε∞ − 1/ε₀, as a mean over directions, is 0.162. The longitudinal polar modes that screen most lie between 27 and 68 meV.", "Electrons, at Γ: the conductivity mass is 0.33, and α uses ⟨√m⟩² = 0.33. Summed over the polar modes, α is 1.68, and with a mean phonon of 44 meV the length √(ħ/2mω) is 16.1 Å. The polaron is bound by 76.3 meV, and its mass is 0.46.", "Holes, at a point near k = (0.48, 0.48, 0.11): the conductivity mass is 0.89, and α uses ⟨√m⟩² = 1.5. Summed over the polar modes, α is 3.59, and with a mean phonon of 45 meV the length √(ħ/2mω) is 7.4 Å. The polaron is bound by 171 meV, and its mass is 3.6. With the band's anisotropy, the coupling adds to the polaron's mass, to first order, as α = 5.31 would in a round band. By direction and band, the masses run from about 0.51 to 64 or more, so one mass stands for them only roughly.", "Each band within 0.12 eV of an edge is calculated out to 0.4 Å⁻¹ from it, and interpolated smoothly between the calculated directions. The conductivity mass is from the carriers' mean squared speed in those bands, by Boltzmann's weights. Their kT is set to two fifths of the phonons' energy, so that a parabolic band's current would be carried at that energy.", "For the coupling and the range of masses, a band is taken as a parabola in each direction, which understates α and the polaron's mass where it flattens further out. Where it doesn't reach the phonons' energy, the parabola is fitted where it comes nearest to that, and is rough. In the coupling, a split-off band counts by its Boltzmann factor at 300 K, or is left out if it's over 0.04 eV away and flat in some direction. A polaron's mass is the conductivity mass times the factor that Feynman's whole solution gives for the ellipsoid that best fits its band.", "With so narrow a calculated gap, ε∞ and a light band's mass can be far off, and the polarons' values with them.", "The remaining notes are on the crystal's structure and ground state.", "The crystal lies 41 meV per atom above another structure of this formula, one from our own calculations in space group P4/nmm.", "At its size, the gap in r²SCAN is typically 20 to 40% too narrow, by our tests, and can be under half the real one."]}, "run_times": {"this_property": ["r²SCAN DFPT Γ-point phonons, permittivity and Born charges with their ground state (8 atoms, 147 k-points, further k-points of its own for the field's response): 28 s on 16 vCPUs (Intel Xeon).", "r²SCAN DFPT Γ-point phonons with their ground state (8 atoms, 600 k-points): 26 s on 16 vCPUs (Intel Xeon).", "r²SCAN single point with band energies, 3 runs (8 atoms, 245 k-points): from 6 s (bands at 1 k-point) to 14 s (bands at 190 k-points) on 4 vCPUs (Intel Xeon), summing to 28 s.", "r²SCAN single point with band energies (8 atoms, 245 k-points, bands at 190 k-points): 20 s on 4 vCPUs (Intel Xeon).", "Together these used 18 vCPU-minutes."]}}